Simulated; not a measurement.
{"formula": "ScPd5Cu2", "space_group": "Pbam", "property": "orbital make-up of the electronic states", "method": {"name": "r²SCAN, with Löwdin's projections of the states", "program": "our DFT code", "known_error": "In our tests on 61 crystals, our DFT code and VASP agreed within 0.05 eV on a centre and 1 point on a share nine times in ten, but another choice of orbitals often changes a share by 10 to 60% of itself, and typically moves a centre by 0.1 eV, or by 0.3 for an early metal's d and 0.7 for a metal's p."}, "notes": ["Our DFT code projects the states on free atoms' orbitals, made orthogonal by Löwdin's method, and our own script averages over energy, so counts and shares are approximate.", "A shell's centre is the mean energy of the middle 80% of its filled states, over all its element's atoms, and its marks are the means around their 10% and 90% points. Its count includes its share of the bonds, so a formally empty shell has one too.", "Energies are from the Fermi level, and states are counted down to −12 eV, or −17 for Sc 3d. A shell may have gaps between its marks, so its centre is a mean and needn't be a level. Weight in a distant band can pull a mark far out, and the centre too.", "Densities of states are of both spins, and are converged to about 5%, except beside narrow peaks and in dips. Those at the Fermi level are averaged over about 0.1 eV, so beside a steep edge they take in its tail.", "The d shell of Sc is wide enough to take in part of the neighbours' states, so its weight in the filled states and at the Fermi level can be too high."], "caution": "Some of these results are doubtful; see the notes after them.", "structure": {"cell": {"a": 5.418, "b": 10.791, "c": 3.989}, "sites": [["Sc", "2a", 0, 0, 0], ["Pd", "2c", 0, 0.5, 0], ["Pd", "4g", 0.0387, 0.2446, 0], ["Pd", "4h", 0.2251, 0.881, 0.5], ["Cu", "4h", 0.2154, 0.6322, 0.5]], "relaxed_in": "r²SCAN", "starting_structure": "a calculated one from the Alexandria database"}, "values": {"filled_shells": {"Sc 3d": {"electrons_per_atom": 1.7, "centre_eV": -3.02, "lower_mark_eV": -4.9, "upper_mark_eV": -0.9}, "Pd 4d": {"electrons_per_atom": 9.4, "centre_eV": -2.85, "lower_mark_eV": -4.7, "upper_mark_eV": -1.0}, "Cu 3d": {"electrons_per_atom": 9.8, "centre_eV": -2.39, "lower_mark_eV": -3.9, "upper_mark_eV": -1.2}}, "states_at_the_fermi_level_per_eV_per_atom": 0.25, "mean_states_per_eV_per_atom_in_ranges_from_the_fermi_level": {"−1.5 to 0 eV": 1.2, "−0.3 to 0 eV": 0.31, "0 to 0.3 eV": 0.29, "0 to 1.5 eV": 0.35}, "shares_at_the_fermi_level_percent": {"Pd 4d": 44, "Sc 3d": 9, "Cu 3d": 7, "the rest": 40}, "states_at_the_fermi_level_per_eV_per_atom_of_its_element": {"Sc 3d": 0.17, "Pd 4d": 0.18, "Cu 3d": 0.074}}, "ground_state": {"method": "r²SCAN", "program": "our DFT code", "energy_above_hull_meV_per_atom": 60, "magnetic_order": "none"}, "notes_on_the_results": {"notes": ["Within 1.5 eV of the Fermi level the density of states, per eV and atom and averaged over about 0.1 eV, is highest (2.24) at −0.95 eV. Within 1.5 eV of the Fermi level it is lowest (0.25) at the Fermi level.", "The rest of the states lies in shells that aren't named, such as most elements' outer s, or in no orbital, as between the atoms. At the Fermi level it is so large that the named shells are a poor description. Most metals' empty p shells aren't projected on, so their neighbours' counts and shares take in part of that weight."]}, "run_times": {"this_property": ["Our DFT code, r²SCAN single point with density of states (16 atoms, 252 k-points, 1,224-point k-mesh for the density of states): 1.7 min on 16 vCPUs (Intel Xeon)."]}}